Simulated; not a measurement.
{"formula": "Gd2Cu2O2SeS", "space_group": "P4mm", "property": "relaxed structure and formation energy", "method": {"name": "r²SCAN", "program": "dft", "known_error": "On compounds other than oxides and halides in our tests, it missed measured formation enthalpies by 0.06 eV per atom and volumes by 1.6% on average. Its competing phases and elements may have used any of our builds. Put on one zero, their energies agreed within 0.13 meV per atom in nine of ten, but about one magnetic run in fifty ended in another state."}, "notes": ["A learned potential took the relaxation's first steps, and DFT finished it. No distortion of lower symmetry was looked for, except any that an order of spins or orbitals brings, so the crystal may be unstable against one.", "The hull is built from a list of measured and predicted phases of these elements, in the same method. Most of those were relaxed by a learned potential and then loosely by DFT, which in a few left the potential's cell as it was.", "In our tests the cohesive energies of 22 transition metals missed by 0.4 eV per atom on average, and a compound carries its elements' errors in proportion.", "A label such as Gd1 counts that element's sites, in the structure's order.", "Our list of phases has no other structure of this formula, so none was compared.", "The gap in r²SCAN is typically 20 to 30% too narrow, by our tests.", "r²SCAN can choose the wrong magnetic order, or give one to a crystal that really has none."], "caution": "Some of these results are doubtful; see the notes after them.", "values": {"formation_energy_eV_per_atom": -2.177, "energy_above_hull_meV_per_atom": 22, "cohesive_energy_eV_per_atom": 5.55, "band_gap_eV": 1.82, "gap_is_direct": true, "least_direct_gap_eV": 1.82, "density_g_per_cm3": 7.54, "volume_Å3_per_atom": 16.09, "magnetic_order": "ferrimagnetic", "kind_of_order_is_decided_in_this_method": false, "net_moment_μB_per_formula_unit": 0.0, "dimensions_of_bonding": 3, "is_polar": true, "nearest_neighbours_Å": {"Gd–O": 2.26, "Cu–S": 2.36, "Cu–Se": 2.53}, "neighbours": {"Gd1": "4 O at 2.26 Å and 4 S at 3.16 Å", "Gd2": "4 O at 2.26 Å and 4 Se at 3.21 Å [GdO₄Se₄ square antiprism]", "Cu": "2 S at 2.36 Å, 2 Se at 2.53 Å and 4 Cu at 2.74 Å [CuS₂Se₂ tetrahedron, angles 100 to 112°]", "O": "4 Gd at 2.26 Å", "Se": "4 Cu at 2.53 Å and 4 Gd at 3.21 Å", "S": "4 Cu at 2.36 Å and 4 Gd at 3.16 Å"}, "shortest_distances_of_other_pairs_Å": {"Gd–Cu": 3.51, "Gd–Gd": 3.6}, "lowest_mixture_of_other_formulas": [{"formula": "Gd2O2S", "space_group": "P-3m1", "share_of_atoms": 0.625, "formation_energy_eV_per_atom": -3.422, "structure_is_from": "the Materials Project"}, {"formula": "Cu3Se2", "space_group": "P-42_1m", "share_of_atoms": 0.312, "formation_energy_eV_per_atom": -0.191, "structure_is_from": "the Materials Project"}, {"formula": "Cu", "share_of_atoms": 0.062}], "energy_above_that_mixture_meV_per_atom": 22}, "structure": {"cell": {"a": 3.876, "c": 8.567}, "sites": [["Gd", "1a", 0, 0, 0], ["Gd", "1b", 0.5, 0.5, 0.2728], ["Cu", "2c", 0.5, 0, 0.6579], ["O", "2c", 0.5, 0, 0.1363], ["Se", "1a", 0, 0, 0.4673], ["S", "1b", 0.5, 0.5, 0.8157]], "relaxed_in": "r²SCAN", "before_relaxation": {"source": "a calculated one from the Open Quantum Materials Database", "space_group": "P4mm", "cell": {"a": 3.873, "c": 8.506}, "sites": [["Gd", "1a", 0, 0, 0], ["Gd", "1b", 0.5, 0.5, 0.2729], ["Cu", "2c", 0.5, 0, 0.6561], ["O", "2c", 0.5, 0, 0.1358], ["Se", "1a", 0, 0, 0.465], ["S", "1b", 0.5, 0.5, 0.8173]]}}, "notes_on_the_results": {"notes": ["Through its 4 O and 4 S, Gd1 shares faces with 4 Gd, edges with 4 Gd and 4 Cu, and corners with 4 Gd and 8 Cu. Through its 4 O and 4 Se, Gd2 shares faces with 4 Gd, edges with 4 Gd and 4 Cu, and corners with 4 Gd and 8 Cu. Through its 2 Se and 2 S, Cu shares edges with 4 Gd and 4 Cu, and corners with 8 Gd and 4 Cu (Cu–Se/S–Cu 100 to 110°).", "The formation energy is relative to ferromagnetic hcp Gd, fcc Cu, O₂ molecules, trigonal Se and orthorhombic S₈.", "The magnetic order is undecided, since the lowest states are too close to rank with confidence. Its opposed Gd moments are equal, as in an antiferromagnet, and it counts as ferrimagnetic only because no symmetry relates their sites.", "The band gap is direct, at Γ. Both edges of the gap belong to the spin of the positive moments."]}, "run_times": {"relaxation_and_ground_state": ["The learned potential PET-OMat, first guess at the structure, which DFT may not use (8 atoms): 9 s on 4 vCPUs (AMD EPYC).", "r²SCAN single point, 13 runs (spin-polarised): from 6 s (8 atoms, 75 k-points, light settings) to 33 s (8 atoms, 392 k-points) on 4 vCPUs (AMD EPYC), summing to 4.5 min.", "r²SCAN single point (16 atoms, 196 k-points, spin-polarised): 15 s on 16 vCPUs (AMD EPYC).", "r²SCAN relaxation (8 atoms, 72 k-points, spin-polarised, 5 steps): 23 s on 4 vCPUs (AMD EPYC).", "r²SCAN single point with band energies, 2 runs (8 atoms, 392 k-points, spin-polarised): 25 s (bands at 63 k-points) and 31 s (bands at 3 k-points) on 4 vCPUs (AMD EPYC).", "Together these used 28 vCPU-minutes."]}}